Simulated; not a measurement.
{"formula": "K2Mn3(AsO4)3", "space_group": "C2/c", "property": "Bader charges", "method": {"name": "r²SCAN+U (U = 1.7 eV on Mn), with Bader's analysis of the density", "program": "our DFT code", "known_error": "In our tests on over 100 crystals, our DFT code's and VASP's mean charges of an element differed by 0.01 e in the median, and by about 0.3 e at most, in perchlorates, where our DFT code's match a calculation with all the electrons."}, "notes": ["Sites are numbered by element in the order of the structure's list, and are given only where an element's atoms differ by 0.05 e or more.", "A Bader charge is not an oxidation state: in a salt it's usually smaller, and in an alloy it also counts how the atoms share the space.", "Our own script averages the atoms' charges, and gives any maximum of the density on a bond between two like atoms of a non-metal or metalloid to those atoms.", "Electrons between the atoms, as in an electride, count as an atom's unless the density has a maximum there.", "The remaining notes are on the crystal's structure and ground state.", "r²SCAN+U can choose the wrong magnetic order, or give one to a crystal that really has none."], "caution": "The crystal's structure or ground state is in some doubt; see the notes after the results.", "values": {"mean_charges_e": {"K": 0.86, "Mn": 1.7, "As": 2.81, "O": -1.27}, "charges_of_unlike_sites_e": {"Mn1": 1.6, "Mn2": 1.75, "O1": -1.27, "O2": -1.21, "O3": -1.28, "O4": -1.31, "O5": -1.28, "O6": -1.28}, "mean_basin_volumes_Å3": {"K": 17.5, "Mn": 9.7, "As": 7.6, "O": 14.4}}, "structure": {"cell": {"a": 12.438, "b": 13.024, "c": 7.01, "beta": 113.72}, "sites": [["K", "4a", 0, 0, 0], ["K", "4e", 0, 0.4904, 0.25], ["Mn", "4e", 0, 0.7589, 0.25], ["Mn", "8f", 0.2231, 0.3397, 0.6344], ["As", "4e", 0, 0.2231, 0.25], ["As", "8f", 0.2392, 0.3858, 0.1223], ["O", "8f", 0.0419, 0.2963, 0.4707], ["O", "8f", 0.107, 0.1376, 0.2723], ["O", "8f", 0.1187, 0.1139, 0.834], ["O", "8f", 0.1567, 0.336, 0.8831], ["O", "8f", 0.1862, 0.495, 0.6291], ["O", "8f", 0.2217, 0.3142, 0.3129]], "relaxed_in": "r²SCAN+U (U = 1.7 eV on Mn)", "starting_structure": "a calculated one from the Materials Project"}, "ground_state": {"method": "r²SCAN+U", "program": "our DFT code", "energy_above_hull_meV_per_atom": 0, "magnetic_order": "ferrimagnetic", "kind_of_order_is_decided_in_this_method": false}, "notes_on_the_results": {"notes": ["The remaining notes are on the crystal's structure and ground state.", "The magnetic order is undecided, since the lowest states are too close to rank with confidence.", "The crystal comes out as a metal with its U, which suits insulators: a U favours moments, and an order of charges or orbitals that would open a gap can be missed."]}, "run_times": {"this_property": ["Our DFT code, r²SCAN+U single point with Bader charges (40 atoms, 192 k-points, spin-polarised): 6.7 min on 16 vCPUs (AMD EPYC)."]}}